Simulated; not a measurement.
{"series": "Permittivity and gap: perovskite AScO₃, as a (001) film at +3% biaxial strain", "what_changes": "A", "about": "These values are gathered from the members' own records, and the series may have further members that aren't given here. A pair of members is compared in the methods that have both. The methods disagree on it if two put it in opposite orders, each by more than any stated margin, and it's otherwise too close to tell if one is within that margin. Signs are counted likewise. A percentage is null where the mean size is within the margin. Agreement between methods doesn't show that they're right.", "quantities": [{"quantity": "1000 over the static permittivity normal to the film", "methods_and_checks": ["DFT in VASP at 0 K, in small ordered cells, from structures that the learned potential PET-MAD proposed. Each functional has its own relaxations. A ferroelectric cell's permittivity is that of one frozen domain. So a dopant or strain that makes it more polar can lower it here, and yet raise it at room temperature, by bringing the Curie point nearer. No such permittivity has a check against measurements. Of the checks against measurements that bear on such cells, r²SCAN+rVV10 passed 2 and missed 1, as the members' records say."], "members": [{"member": "Gd", "note": "By formal charges, its ions' shifts give a polarisation in µC/cm² of 62 in r²SCAN+rVV10, 64.6 in PBEsol and 64.3 in the LDA.", "r²SCAN+rVV10": 55.0, "PBEsol": 53.5, "LDA": 56.2}, {"member": "La", "r²SCAN+rVV10": 35.5, "PBEsol": 34.3, "LDA": 36.2}], "agreement": {"margin": 0.6, "all methods": {"on_each_member's_sign": {"agree": 2, "disagree": 0}, "on_each_pair's_order": {"agree": 1, "disagree": 0}}, "PBEsol against r²SCAN+rVV10": {"on_each_member's_sign": {"agree": 2, "disagree": 0}, "on_each_pair's_order": {"agree": 1, "disagree": 0}, "mean_difference": -1.35, "mean_absolute_difference_as_percent_of_the_mean_size": 3.0, "mean_absolute_difference_in_changes_between_members_as_percent_of_their_mean_size": 1.5}, "LDA against r²SCAN+rVV10": {"on_each_member's_sign": {"agree": 2, "disagree": 0}, "on_each_pair's_order": {"agree": 1, "disagree": 0}, "mean_difference": 0.95, "mean_absolute_difference_as_percent_of_the_mean_size": 2.1, "mean_absolute_difference_in_changes_between_members_as_percent_of_their_mean_size": 2.6}}}, {"quantity": "1000 over the mean static permittivity", "methods_and_checks": ["DFT in VASP at 0 K, in small ordered cells, from structures that the learned potential PET-MAD proposed. Each functional has its own relaxations. A ferroelectric cell's permittivity is that of one frozen domain. So a dopant or strain that makes it more polar can lower it here, and yet raise it at room temperature, by bringing the Curie point nearer. No such permittivity has a check against measurements. Of the checks against measurements that bear on such cells, r²SCAN+rVV10 passed 2 and missed 1, as the members' records say."], "members": [{"member": "Gd", "note": "By formal charges, its ions' shifts give a polarisation in µC/cm² of 62 in r²SCAN+rVV10, 64.6 in PBEsol and 64.3 in the LDA.", "r²SCAN+rVV10": 50.7, "PBEsol": 49.0, "LDA": 52.0}, {"member": "La", "r²SCAN+rVV10": 27.2, "PBEsol": 25.4, "LDA": 27.0}], "agreement": {"margin": 0.5, "all methods": {"on_each_member's_sign": {"agree": 2, "disagree": 0}, "on_each_pair's_order": {"agree": 1, "disagree": 0}}, "PBEsol against r²SCAN+rVV10": {"on_each_member's_sign": {"agree": 2, "disagree": 0}, "on_each_pair's_order": {"agree": 1, "disagree": 0}, "mean_difference": -1.75, "mean_absolute_difference_as_percent_of_the_mean_size": 4.5, "mean_absolute_difference_in_changes_between_members_as_percent_of_their_mean_size": 0.4}, "LDA against r²SCAN+rVV10": {"on_each_member's_sign": {"agree": 2, "disagree": 0}, "on_each_pair's_order": {"agree": 1, "disagree": 0}, "mean_difference": 0.55, "mean_absolute_difference_as_percent_of_the_mean_size": 1.9, "mean_absolute_difference_in_changes_between_members_as_percent_of_their_mean_size": 6.4}}}, {"quantity": "the permittivity between fields of ±1 MV/cm normal to the film", "methods_and_checks": ["DFT in VASP at 0 K, in small ordered cells, from structures that the learned potential PET-MAD proposed. Each functional has its own relaxations. For such cells it has no check against measurements."], "members": [{"member": "Gd", "r²SCAN+rVV10": 18.1, "PBEsol": 18.7, "LDA": 17.8}, {"member": "La", "r²SCAN+rVV10": 27.9, "PBEsol": 29.2, "LDA": 27.8}], "agreement": {"margin": 0.8, "all methods": {"on_each_member's_sign": {"agree": 2, "disagree": 0}, "on_each_pair's_order": {"agree": 1, "disagree": 0}}, "PBEsol against r²SCAN+rVV10": {"on_each_member's_sign": {"agree": 2, "disagree": 0}, "on_each_pair's_order": {"agree": 1, "disagree": 0}, "mean_difference": 0.95, "mean_absolute_difference_as_percent_of_the_mean_size": 4.1, "mean_absolute_difference_in_changes_between_members_as_percent_of_their_mean_size": 7.1}, "LDA against r²SCAN+rVV10": {"on_each_member's_sign": {"agree": 2, "disagree": 0}, "on_each_pair's_order": {"agree": 1, "disagree": 0}, "mean_difference": -0.2, "mean_absolute_difference_as_percent_of_the_mean_size": 0.9, "mean_absolute_difference_in_changes_between_members_as_percent_of_their_mean_size": 2.0}}}, {"quantity": "the gap, in eV", "methods_and_checks": ["DFT in VASP at 0 K, in small ordered cells, from structures that the learned potential PET-MAD proposed. Each functional has its own relaxations, but for the hybrids and any G₀W₀, which are on the r²SCAN+rVV10 structures. Of the checks against measurements that bear on such cells, HSE06 passed 1 and missed none, as the members' records say."], "members": [{"member": "Gd", "r²SCAN+rVV10": 4.82, "PBEsol": 4.28, "LDA": 4.29, "HSE06": 5.94, "dielectric-dependent hybrid": 6.33}, {"member": "La", "r²SCAN+rVV10": 4.42, "PBEsol": 3.87, "LDA": 3.83, "HSE06": 5.77, "dielectric-dependent hybrid": 5.98}], "agreement": {"margin": 0.02, "all methods": {"on_each_member's_sign": {"agree": 2, "disagree": 0}, "on_each_pair's_order": {"agree": 1, "disagree": 0}}, "PBEsol against r²SCAN+rVV10": {"on_each_member's_sign": {"agree": 2, "disagree": 0}, "on_each_pair's_order": {"agree": 1, "disagree": 0}, "mean_difference": -0.545, "mean_absolute_difference_as_percent_of_the_mean_size": 11.8, "mean_absolute_difference_in_changes_between_members_as_percent_of_their_mean_size": 2.5}, "LDA against r²SCAN+rVV10": {"on_each_member's_sign": {"agree": 2, "disagree": 0}, "on_each_pair's_order": {"agree": 1, "disagree": 0}, "mean_difference": -0.56, "mean_absolute_difference_as_percent_of_the_mean_size": 12.1, "mean_absolute_difference_in_changes_between_members_as_percent_of_their_mean_size": 15.0}, "HSE06 against r²SCAN+rVV10": {"on_each_member's_sign": {"agree": 2, "disagree": 0}, "on_each_pair's_order": {"agree": 1, "disagree": 0}, "mean_difference": 1.23, "mean_absolute_difference_as_percent_of_the_mean_size": 26.7, "mean_absolute_difference_in_changes_between_members_as_percent_of_their_mean_size": 57.5}, "dielectric-dependent hybrid against r²SCAN+rVV10": {"on_each_member's_sign": {"agree": 2, "disagree": 0}, "on_each_pair's_order": {"agree": 1, "disagree": 0}, "mean_difference": 1.54, "mean_absolute_difference_as_percent_of_the_mean_size": 33.2, "mean_absolute_difference_in_changes_between_members_as_percent_of_their_mean_size": 12.5}}}]}